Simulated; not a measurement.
{"formula": "BaSrZn2Sn2", "space_group": "P-3m1", "property": "band gap", "method": {"name": "HSE06, without phonons or spin–orbit coupling, but for the values that name the coupling", "program": "dft", "known_error": "In our tests HSE06 closed several narrow gaps, of up to 0.3 eV, and an optical one of 0.75 eV. A zero can also be false where the real crystal has a lower symmetry."}, "values": {"band_gap_eV": 0.0, "band_gap_with_spin_orbit_eV": 0.0}, "structure": {"cell": {"a": 4.652, "c": 9.57}, "sites": [["Ba", "1a", 0, 0, 0], ["Sr", "1b", 0, 0, 0.5], ["Zn", "2d", "1/3", "2/3", 0.2667], ["Sn", "2d", "1/3", "2/3", 0.74]], "relaxed_in": "r²SCAN", "starting_structure": "a calculated one from the Open Quantum Materials Database"}, "ground_state": {"method": "r²SCAN", "program": "dft", "energy_above_hull_meV_per_atom": 0, "band_gap_eV": 0.0, "band_gap_with_spin_orbit_eV": 0.0, "magnetic_order": "none"}, "notes_on_the_results": {"notes": ["The valence and conduction bands overlap, by at least 0.29 eV.", "When HSE06 is made self-consistent with spin–orbit coupling, any gap is still under 0.05 eV."]}, "run_times": {"this_property": ["HSE06 single point with band energies (6 atoms, 108 k-points, bands at 1 k-point): 26 s on 16 vCPUs (AMD EPYC).", "HSE06+SOC single point (6 atoms, 108 k-points): 4.6 min on 16 vCPUs (AMD EPYC).", "Together these used 81 vCPU-minutes."]}}